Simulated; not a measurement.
{"formula": "La3SnO6", "space_group": "R-3", "property": "orbital make-up of the electronic states", "method": {"name": "r²SCAN, with Löwdin's projections of the states", "program": "our DFT code", "known_error": "In our tests on 61 crystals, our DFT code and VASP agreed within 0.05 eV on a centre and 1 point on a share nine times in ten, but another choice of orbitals often changes a share by 10 to 60% of itself, and typically moves a centre by 0.1 eV, or by 0.3 for an early metal's d and 0.7 for a metal's p."}, "notes": ["Our DFT code projects the states on free atoms' orbitals, made orthogonal by Löwdin's method, and our own script averages over energy, so counts and shares are approximate.", "A shell's centre is the mean energy of the middle 80% of its filled states, over all its element's atoms, and its marks are the means around their 10% and 90% points. Its count includes its share of the bonds, so a formally empty shell has one too.", "What a shell has below the lowest energy that is counted, as in the 2s bands of N, O and F, is left out, so its count can be short.", "Energies are from the valence-band top, and states are counted down to −12 eV, or −17 for Sn 5s. A shell may have gaps between its marks, so its centre is a mean and needn't be a level. Weight in a distant band can pull a mark far out, and the centre too.", "The shares of the highest filled and the lowest empty state are means over any states that are degenerate with them. Those within 0.3 eV can differ, since a flatter band nearby can outweigh that state.", "The rest of the states lies in shells that aren't named, such as most elements' outer s, or in no orbital, as between the atoms. Most metals' empty p shells aren't projected on, so their neighbours' counts and shares take in part of that weight.", "The d shell of La is wide enough to take in part of the neighbours' states, so its weight in the filled states can be too high.", "The f shell of La is empty in the free atom, so its count is mixed in from other states, and its weight in the filled states depends much on the projection.", "r²SCAN puts the empty f levels of La too low, so their share of the lowest empty states can be too high.", "These states are calculated without spin–orbit coupling, which would split Sn 5p.", "The remaining notes are on the crystal's structure and ground state.", "The gap in r²SCAN is typically 20 to 30% too narrow, by our tests."], "values": {"filled_shells": {"La 5d": {"electrons_per_atom": 1.2, "centre_eV": -3.23, "lower_mark_eV": -4.7, "upper_mark_eV": -2.2}, "La 4f": {"electrons_per_atom": 0.2, "centre_eV": -2.5, "lower_mark_eV": -3.9, "upper_mark_eV": -1.6}, "Sn 5s": {"electrons_per_atom": 1.2, "centre_eV": -4.98, "lower_mark_eV": -7.2, "upper_mark_eV": -0.1}, "Sn 5p": {"electrons_per_atom": 0.9, "centre_eV": -4.12, "lower_mark_eV": -4.8, "upper_mark_eV": -2.9}, "O 2p": {"electrons_per_atom": 4.8, "centre_eV": -2.79, "lower_mark_eV": -4.4, "upper_mark_eV": -1.9}}, "shares_within_0.3_eV_of_the_valence_band_top_percent": {"O 2p": 48, "Sn 5s": 35, "La 5d": 7, "La 4f": 3, "the rest": 7}, "shares_within_0.3_eV_of_the_conduction_band_bottom_percent": {"Sn 5p": 40, "O 2p": 16, "La 5d": 15, "La 4f": 11, "Sn 5s": 1, "the rest": 17}, "shares_of_the_highest_filled_state_percent": {"O 2p": 47, "Sn 5s": 39, "La 5d": 8, "La 4f": 3, "the rest": 3}, "shares_of_the_lowest_empty_state_percent": {"Sn 5p": 35, "La 5d": 14, "O 2p": 13, "La 4f": 12, "Sn 5s": 2, "the rest": 24}}, "structure": {"cell": {"a": 10.299, "c": 11.44}, "sites": [["La", "18f", 0.0394, 0.2662, 0.203], ["Sn", "3a", 0, 0, 0], ["Sn", "3b", 0, 0, 0.5], ["O", "18f", 0.0274, 0.1756, 0.8899], ["O", "18f", 0.0363, 0.2359, 0.4068]], "relaxed_in": "r²SCAN", "starting_structure": "a calculated one from the Alexandria database"}, "ground_state": {"method": "r²SCAN", "program": "our DFT code", "energy_above_hull_meV_per_atom": 104, "magnetic_order": "none"}, "run_times": {"this_property": ["Our DFT code, r²SCAN single point with density of states (20 atoms, 4×4×4 k-mesh, 8×8×8 k-mesh for the density of states): 30 s on 16 vCPUs (AMD EPYC)."]}}